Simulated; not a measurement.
{"formula": "K2MnCr2S6", "space_group": "C2/m", "property": "magnetic ground state among collinear orders", "method": {"name": "r²SCAN", "program": "dft", "known_error": "On insulators without a U in our tests, it told rightly whether a magnet has a net moment or is an antiferromagnet in 124 of 135, missed measured ordered moments by 0.4 μB on average, and gave an order to 9 of 22 that really have none. Its competing phases and elements may have used any of our builds. Put on one zero, their energies agreed within 0.13 meV per atom in nine of ten, but about one magnetic run in fifty ended in another state."}, "notes": ["The moments are spins alone, and a site's is that within a sphere whose radius is about 0.4 of its atom's shortest bond.", "A label such as S1 counts that element's sites, in the structure's order."], "caution": "Some of these results are doubtful; see the notes after them.", "structure": {"cell": {"a": 6.114, "b": 10.579, "c": 7.625, "beta": 105.77}, "sites": [["K", "4g", 0, 0.1681, 0], ["Mn", "2c", 0, 0, 0.5], ["Cr", "4h", 0, 0.3327, 0.5], ["S", "4i", 0.27, 0, 0.3255], ["S", "8j", 0.2239, 0.1632, 0.6745]], "relaxed_in": "r²SCAN", "starting_structure": "a calculated one from the Alexandria database"}, "values": {"magnetic_order": "ferromagnetic", "kind_of_order_is_decided_in_this_method": false, "net_moment_μB_per_formula_unit": 9.0, "magnetisation_T": 0.44, "site_moments_μB": {"Mn": 3.17, "Cr": 2.77, "S1": -0.08, "S2": -0.08}, "list_of_orders": [{"order": "spins opposed in none of the Cr–Cr pairs at 3.52 Å, none of the Cr–Mn pairs at 3.53 Å and all of the Cr–Cr pairs at 7.61 Å", "energy_meV_per_magnetic_atom": -0.1}, {"order": "parallel spins", "energy_meV_per_magnetic_atom": 0}, {"order": "spins opposed in 1/4 of the Cr–Cr pairs at 3.52 Å, 1/3 of the Cr–Mn pairs at 3.53 Å and 3/4 of the Cr–Cr pairs at 7.61 Å", "energy_meV_per_magnetic_atom": 13.3}, {"order": "spins opposed in all of the Cr–Cr pairs at 3.52 Å, 1/3 of the Cr–Mn pairs at 3.53 Å and none of the Cr–Cr pairs at 7.61 Å", "energy_meV_per_magnetic_atom": 20}, {"order": "Cr opposed to Mn (spins opposed in none of the Cr–Cr pairs at 3.52 Å, all of the Cr–Mn pairs at 3.53 Å and none of the Cr–Cr pairs at 7.61 Å)", "energy_meV_per_magnetic_atom": 47}]}, "ground_state": {"method": "r²SCAN", "program": "dft", "energy_above_hull_meV_per_atom": 3}, "notes_on_the_results": {"notes": ["By their coarse meshes of k-points, the list's energies can be several meV off.", "The magnetic order is undecided, since the lowest states are too close to rank with confidence. One of them has opposed spins and no net moment, and the values are for another.", "No state is clearly lower than this one, of those found from 13 collinear starts. The list's distances and energies, per Mn or Cr atom, are from rougher runs with fewer k-points, on the structure relaxed from parallel spins. With the full k-points, and relaxed only where that promised a gain, the best other state lies 0.1 meV per Mn or Cr atom lower. That is so slight that parallel spins are shown by convention. The gap depends on the order: in r²SCAN and on the same k-points, another state, with opposed spins and no net moment, has a gap that is 0.08 eV wider. The list leaves out further states, from +20 up.", "Without a U, the gap in r²SCAN of a compound with moments on an open d shell can be several times too narrow."]}}